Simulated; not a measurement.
{"formula": "Hf6ZnAl", "space_group": "P4/mmm", "property": "electric field gradients and quadrupole couplings", "method": {"name": "r²SCAN", "program": "dft", "known_error": "In our tests on 74 crystals, 83 quadrupole couplings of various elements lay typically 10% from the measured ones, and within 25% four times in five, though small ones can be far off."}, "notes": ["The gradients are for atoms at rest. Vzz is the tensor's principal value of largest size. A coupling is the size of eQVzz/h, for the isotope's tabulated quadrupole moment Q (Stone, IAEA, INDC(NDS)-0833, 2021). A site's number counts its element's sites in the structure's order.", "Spin–orbit coupling is left out, which can move the gradients at and beside Hf. In our tests it moved some heavy elements' by next to nothing, and Bi's in Bi₂Se₃ by over half."], "caution": "Some of these results are doubtful; see the notes after them.", "values": {"sites": {"Hf1": {"Vzz_1e21_V_per_m2": -0.21, "asymmetry": 0.0, "isotope": "177Hf", "quadrupole_coupling_size_MHz": 16.9, "highest_NQR_line_MHz": 3.61}, "Hf2": {"Vzz_1e21_V_per_m2": -4.1, "asymmetry": 0.0, "isotope": "177Hf", "quadrupole_coupling_size_MHz": 334, "highest_NQR_line_MHz": 71.6}, "Hf3": {"Vzz_1e21_V_per_m2": -2.21, "asymmetry": 0.1, "isotope": "177Hf", "quadrupole_coupling_size_MHz": 180, "highest_NQR_line_MHz": 38.6}, "Zn": {"Vzz_1e21_V_per_m2": 0.34, "asymmetry": 0.0, "isotope": "67Zn", "quadrupole_coupling_size_MHz": 1.0, "highest_NQR_line_MHz": 0.3}, "Al": {"Vzz_1e21_V_per_m2": -0.08, "asymmetry": 0.0, "Vzz_axis": "along c", "isotope": "27Al", "quadrupole_coupling_size_MHz": 0.268, "highest_NQR_line_MHz": 0.08}}}, "structure": {"cell": {"a": 4.306, "c": 8.599}, "sites": [["Hf", "1a", 0, 0, 0], ["Hf", "1b", 0, 0, 0.5], ["Hf", "4i", 0, 0.5, 0.2495], ["Zn", "1c", 0.5, 0.5, 0], ["Al", "1d", 0.5, 0.5, 0.5]], "relaxed_in": "r²SCAN", "starting_structure": "a guess, made by putting other elements into a known structure and scaling its cell"}, "ground_state": {"method": "r²SCAN", "program": "dft", "energy_above_hull_meV_per_atom": 45, "magnetic_order": "none"}, "notes_on_the_results": {"notes": ["By Löwdin's projections, Al's p orbital along the axis of Vzz holds 0.89 electrons, and the two across it 0.86 each on average. These counts move charge from anions to cations, so they compare only between sites with like neighbours, and to about 0.03 electron. In our tests an imbalance of under 0.2 electron followed the gradient poorly.", "At Hf1, Hf2, Hf3 and Zn, a coarser mesh of k-points may change the gradient by up to a quarter, or by 0.04 × 10²¹ V/m² where it is small."]}, "run_times": {"this_property": ["r²SCAN single point with electric field gradients (8 atoms, 2,560 k-points): 25 s on 16 vCPUs (Intel Xeon).", "r²SCAN single point with electric field gradients (8 atoms, 1,152 k-points): 66 s on 4 vCPUs (Intel Xeon).", "r²SCAN single point (8 atoms, 512 k-points): 31 s on 4 vCPUs (AMD EPYC).", "Together these used 13 vCPU-minutes."]}}